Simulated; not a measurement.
{"material": "amorphous Ge₂₄Te₄₄Se₃₂", "family": "selector and phase-change alloys", "design": {"base": "Te", "second": "Se", "second_percent": 32, "third": "Ge", "third_percent": 24, "fourth": null, "fourth_percent": 0}, "nominal_atomic_percent": {"Ge": 24.0, "Se": 32.0, "Te": 44.0}, "method": "One cell of this glass, which learned potentials quenched from the melt and DFT then relaxed. One cell's values scatter about the glass's. The melts were cooled under a load, which was chosen to bring six trial glasses near their measured densities. So fast a quench leaves more disorder than a real glass has, and the composition may really crystallise or unmix. The cells were relaxed in r²SCAN+rVV10 at one k-point, without spin, first by VASP and then more tightly by our DFT code, which moved this cell's atoms by up to 0.50 Å. The density, the neighbours, the spectrum and HSE06's levels are our DFT code's, of the cells as it left them. The moduli, the formation energy and any dielectric constant are VASP's, of the cells as VASP had left them. A cell counts as relaxed if no force is over 0.15 eV/Å. A learned potential proposes how the ions follow a strain or a field, and directions in which it slides are pinned. That can leave one cell's modulus a fifth too high. The moduli are Voigt's averages, an upper bound. Neighbours are counted within 0.4 Å of the sum of their covalent radii but not across four-membered rings, and their means are over the atoms. The mean bond length averages each kind of bond's median. The formation energy is from the elements' crystals and molecules, whose runs had their own cutoff and k-meshes, with no correction. The electrons' responses are plain r²SCAN's. The spectrum is our DFT code's, of independent electrons on a 2×2×2 mesh, with the empty bands raised by HSE06's shift. Tauc's line is fitted where α is 100,000 to 400,000 per cm. The index is at 1550 nm, from that spectrum alone. The index leaves out the defects' absorption, below the Tauc gap or under 0.25 eV in r²SCAN. From that cut up to the foot of the range of Tauc's fit, or to 0.2 eV above the cut if that is higher, ε₂ is capped by a curve of Tauc's form, (1 − cut/E)², which is scaled to meet the spectrum there, so that ε₂ falls to zero with no step. That shape is a choice. The cut, and the share of ε₂ that the cap keeps, are the whole glass's. A nearly gapless cell's index can be a fifth from the others'. In plain r²SCAN this cell's gap is 0.71 eV at Γ, but 0.61 eV on the spectrum's mesh, so a gap at Γ overstates its band gap.", "check_against_measurements": {"summary": "Against measurements on chalcogenide films and glasses, this method's mean error, and its root-mean-square error in a change, were: density 3% low and 4% (32 cases, and 1 with no value); Young's modulus 14% low and 20% (32 cases); index 7% high and 11% (18 cases); dielectric constant κ 4% high and 24% (8 cases, and 2 with no value); Tauc gap 22% low and 29% (27 cases). Over amorphous materials of all sorts, they were 1% high and 2% for 50 bond lengths, and 1% high and 13% for 53 coordination numbers. Between like materials the Tauc gap did no better than predicting no change. There were too few cases to judge dielectric constant κ. No formation energy or thermal conductivity was compared. The check didn't have the cap on the spectrum, or our DFT code's relaxation, spectra and levels, so the errors with those are untested.", "properties": {"density": {"bar": "met", "least_change_taken_as_resolved": "10%"}, "Young's modulus": {"bar": "missed, with an error in a change of 20%, against a bar of 13% and 44% for predicting no change", "least_change_taken_as_resolved": "22%"}, "refractive index": {"bar": "missed, with an error in a change of 11%, against a bar of 3.5% and 22% for predicting no change", "least_change_taken_as_resolved": "13%"}, "mean bond length": {"bar": "missed, with an error in a change of 2.7% among films, against a bar of 2% and 22% for predicting no change", "least_change_taken_as_resolved": "4%"}, "mean coordination number": {"bar": "missed, with an error in a change of 13% (15% among films), against a bar of 10% and 69% for predicting no change", "least_change_taken_as_resolved": "17%"}}, "failed": {"Tauc gap, between like materials": "an error in a change of 29%, against a bar of 9% and 24% for predicting no change"}}, "atoms_in_the_cell": {"Ge": 24, "Se": 32, "Te": 44}, "density_g_per_cm3": 4.995, "youngs_modulus_gpa": null, "mean_coordination": 2.56, "mean_bond_length_angstrom": 2.55, "formation_energy_ev_per_atom": -0.056, "refractive_index": 3.472, "tauc_gap_ev": null, "bulk_modulus_gpa": null, "shear_modulus_gpa": null, "hse06_gap_between_levels_at_gamma_ev": 1.02, "failures": ["It gave no response to a field. As VASP had left it, its gap in r²SCAN is under 0.25 eV on the spectrum's finer mesh, which is too narrow for a finite field, and its response is left out."], "structure_from_the_learned_potential": {"cubic_cell_side_angstrom": 14.885, "positions_angstrom": {"Ge": [[4.18, 9.649, 3.199], [8.008, 5.231, 11.727], [9.897, 12.36, 5.152], [12.273, 5.029, 3.064], [9.29, 2.839, 3.604], [7.655, 8.41, 9.094], [10.602, 13.119, 1.441], [7.24, 4.694, 0.957], [8.698, 13.331, 13.795], [2.309, 14.057, 6.844], [11.841, 4.657, 11.605], [2.046, 10.572, 6.074], [12.991, 1.441, 10.312], [5.36, 6.031, 7.367], [8.201, 14.208, 5.131], [0.37, 0.902, 4.47], [8.246, 1.027, 11.36], [10.684, 10.408, 12.881], [6.001, 3.814, 4.354], [3.941, 2.632, 6.941], [10.241, 14.628, 8.201], [6.779, 10.879, 5.953], [13.612, 14.641, 2.09], [0.655, 3.785, 11.993]], "Se": [[7.037, 6.953, 1.696], [8.694, 0.861, 13.703], [8.879, 10.249, 5.073], [11.494, 0.41, 1.184], [8.168, 4.379, 4.998], [5.243, 3.919, 8.479], [3.378, 0.764, 8.291], [11.854, 1.49, 8.196], [0.724, 2.084, 13.709], [5.45, 9.07, 5.122], [11.146, 12.583, 13.905], [5.367, 1.748, 5.262], [9.716, 14.188, 10.491], [0.157, 1.657, 2.209], [7.612, 6.851, 7.285], [2.505, 14.768, 4.584], [3.846, 7.552, 8.391], [8.297, 12.895, 1.26], [6.124, 13.038, 5.091], [5.465, 3.552, 2.063], [13.937, 5.556, 12.382], [11.049, 12.557, 7.264], [9.344, 3.608, 1.325], [4.723, 5.712, 5.061], [11.41, 11.86, 3.298], [2.498, 11.243, 3.78], [11.787, 2.368, 12.144], [8.194, 0.745, 3.213], [14.326, 8.724, 4.916], [8.361, 0.667, 7.09], [3.523, 12.014, 7.247], [12.216, 4.571, 0.725]], "Te": [[11.626, 5.083, 9.022], [8.557, 3.29, 10.015], [14.729, 10.601, 2.05], [4.591, 9.728, 11.896], [9.363, 8.051, 1.563], [13.861, 8.846, 9.924], [14.712, 12.85, 0.481], [6.689, 10.809, 8.573], [13.409, 14.022, 4.584], [3.442, 12.063, 0.347], [1.153, 14.87, 12.246], [14.659, 5.401, 0.548], [12.5, 9.081, 1.193], [2.118, 4.148, 5.775], [10.12, 5.93, 13.079], [14.77, 5.691, 3.322], [14.082, 6.431, 8.629], [0.845, 11.084, 12.168], [14.88, 13.679, 7.855], [3.189, 11.908, 10.922], [6.291, 7.191, 11.005], [10.246, 8.406, 9.585], [2.991, 7.371, 2.521], [12.507, 7.44, 6.091], [2.002, 8.211, 0.06], [10.596, 6.921, 3.905], [4.689, 14.511, 0.629], [5.553, 10.519, 1.16], [12.826, 8.983, 13.357], [14.77, 2.653, 6.303], [10.577, 11.015, 10.353], [6.456, 3.997, 13.438], [2.025, 7.945, 6.577], [8.384, 9.473, 13.639], [5.893, 14.683, 11.1], [14.44, 11.125, 6.545], [3.615, 6.016, 14.084], [13.487, 14.053, 11.433], [2.859, 5.168, 11.584], [1.341, 8.452, 11.409], [0.262, 2.759, 9.658], [6.969, 11.704, 12.563], [11.711, 2.907, 4.496], [4.299, 0.856, 13.108]]}}, "structure_relaxed_by_dft": {"cubic_cell_side_angstrom": 14.867, "positions_angstrom": {"Ge": [[4.025, 9.891, 3.14], [7.953, 5.482, 11.648], [9.974, 12.316, 5.148], [12.36, 5.058, 3.102], [9.391, 2.881, 3.508], [7.786, 8.401, 8.977], [10.503, 12.968, 1.547], [7.299, 4.605, 0.871], [8.514, 13.128, 13.984], [2.594, 14.161, 6.92], [11.722, 4.659, 11.487], [2.196, 10.695, 6.153], [12.958, 1.34, 10.501], [5.392, 6.146, 7.33], [8.359, 14.224, 5.127], [0.485, 0.712, 4.448], [8.17, 0.96, 11.269], [10.521, 10.208, 12.912], [6.087, 3.882, 4.327], [4.037, 2.743, 6.976], [10.353, 14.469, 8.283], [6.783, 10.916, 5.875], [13.6, 14.299, 2.123], [0.583, 3.945, 12.028]], "Se": [[7.052, 6.826, 1.669], [8.513, 0.568, 13.709], [8.841, 10.264, 4.932], [11.465, 0.246, 1.345], [8.279, 4.521, 4.803], [5.123, 4.131, 8.6], [3.583, 0.891, 8.409], [12.099, 1.224, 8.267], [0.717, 2.655, 13.986], [5.397, 9.182, 4.956], [10.945, 12.393, 14.004], [5.625, 1.865, 5.44], [9.859, 14.085, 10.547], [0.278, 1.244, 2.143], [7.609, 6.992, 7.062], [2.758, 0.067, 4.692], [3.979, 7.776, 8.369], [8.192, 12.595, 1.454], [6.243, 13.12, 5.11], [5.507, 3.522, 2.047], [13.77, 5.63, 12.209], [11.117, 12.425, 7.245], [9.421, 3.549, 1.198], [4.694, 5.71, 5.052], [11.49, 11.712, 3.324], [2.352, 11.453, 3.85], [11.543, 2.386, 12.107], [8.2, 0.807, 3.241], [14.277, 8.115, 4.826], [8.628, 0.7, 7.07], [3.76, 12.095, 7.32], [12.521, 4.553, 0.763]], "Te": [[11.096, 4.94, 8.954], [8.562, 3.983, 9.609], [14.62, 10.326, 2.025], [3.815, 10.617, 11.586], [9.334, 7.996, 1.478], [13.746, 8.499, 9.844], [14.446, 12.503, 0.375], [6.845, 10.827, 8.489], [13.645, 13.664, 4.641], [3.261, 12.562, 0.465], [1.269, 14.6, 12.454], [0.237, 4.76, 0.645], [12.493, 8.7, 1.148], [2.169, 4.077, 5.671], [10.104, 5.999, 13.022], [14.848, 5.902, 3.503], [14.124, 6.079, 8.502], [14.723, 10.996, 11.798], [0.084, 13.897, 7.683], [2.127, 12.504, 10.621], [6.264, 7.395, 10.883], [10.376, 8.296, 9.587], [2.867, 7.623, 2.463], [12.562, 7.15, 6.442], [1.839, 8.313, 14.804], [10.723, 6.973, 3.789], [4.828, 14.818, 0.376], [5.237, 10.721, 0.994], [12.758, 8.876, 13.242], [14.794, 2.545, 6.21], [10.409, 10.922, 10.418], [6.528, 3.986, 13.289], [2.084, 8.1, 6.679], [8.282, 9.239, 13.712], [6.036, 14.028, 11.022], [0.012, 11.122, 7.502], [3.562, 6.191, 13.989], [13.448, 14.112, 12.035], [2.753, 5.348, 11.52], [1.348, 8.678, 11.379], [0.277, 2.587, 9.854], [6.852, 11.67, 12.57], [11.795, 2.884, 4.494], [4.403, 0.729, 12.667]]}}, "structure_as_vasp_had_left_it": {"cubic_cell_side_angstrom": 14.827, "positions_angstrom": {"Ge": [[4.005, 9.75, 3.12], [7.996, 5.462, 11.614], [9.919, 12.291, 5.085], [12.256, 5.134, 3.176], [9.348, 2.872, 3.478], [7.817, 8.394, 8.916], [10.471, 12.971, 1.492], [7.276, 4.593, 0.834], [8.462, 13.112, 13.881], [2.557, 14.118, 6.91], [11.78, 4.637, 11.557], [2.203, 10.668, 6.117], [12.934, 1.331, 10.477], [5.427, 6.105, 7.273], [8.296, 14.187, 5.049], [0.433, 0.755, 4.456], [7.9, 0.948, 11.171], [10.56, 10.198, 12.863], [6.033, 3.842, 4.254], [4.043, 2.72, 6.939], [10.228, 14.436, 8.243], [6.745, 10.879, 5.813], [13.538, 14.332, 2.109], [0.666, 3.858, 12.028]], "Se": [[7.002, 6.818, 1.631], [8.4, 0.61, 13.595], [8.795, 10.236, 4.844], [11.409, 0.307, 1.3], [8.21, 4.512, 4.75], [5.236, 4.067, 8.518], [3.562, 0.892, 8.389], [12.005, 1.209, 8.266], [0.863, 2.475, 13.911], [5.368, 9.099, 4.964], [10.929, 12.411, 13.918], [5.557, 1.815, 5.339], [9.637, 14.088, 10.496], [0.243, 1.328, 2.159], [7.655, 6.946, 7.026], [2.693, 0.049, 4.672], [3.999, 7.723, 8.311], [8.166, 12.602, 1.41], [6.183, 13.072, 5.017], [5.471, 3.486, 1.967], [13.835, 5.564, 12.343], [11.026, 12.398, 7.204], [9.407, 3.553, 1.166], [4.671, 5.683, 5.004], [11.456, 11.706, 3.271], [2.402, 11.395, 3.803], [11.582, 2.353, 12.148], [8.154, 0.81, 3.162], [14.234, 8.343, 4.877], [8.557, 0.731, 6.975], [3.745, 12.068, 7.305], [12.431, 4.626, 0.823]], "Te": [[11.172, 4.925, 9.008], [8.681, 3.846, 9.69], [14.616, 10.364, 1.968], [3.977, 10.366, 11.252], [9.275, 8.013, 1.488], [13.738, 8.5, 9.898], [14.429, 12.568, 0.345], [6.878, 10.827, 8.425], [13.551, 13.668, 4.626], [3.222, 12.154, 0.326], [1.383, 0.004, 12.505], [0.164, 4.839, 0.88], [12.46, 8.741, 1.173], [2.168, 4.095, 5.684], [10.11, 5.992, 13.039], [14.784, 5.972, 3.521], [14.18, 6.113, 8.505], [0.016, 11.01, 11.833], [0.047, 13.853, 7.671], [2.211, 12.433, 10.679], [6.276, 7.349, 10.801], [10.426, 8.299, 9.551], [2.811, 7.512, 2.406], [12.608, 7.147, 6.417], [1.823, 8.257, 14.609], [10.614, 7.034, 3.87], [4.578, 14.522, 0.735], [5.316, 10.511, 1.005], [12.76, 8.809, 13.237], [14.716, 2.594, 6.219], [10.44, 10.929, 10.375], [6.505, 3.992, 13.209], [2.066, 8.071, 6.642], [8.303, 9.199, 13.608], [5.663, 14.005, 11.233], [14.801, 11.086, 7.406], [3.608, 6.16, 13.901], [13.529, 14.086, 11.989], [2.81, 5.277, 11.432], [1.457, 8.615, 11.397], [0.252, 2.632, 9.789], [6.731, 11.59, 12.569], [11.743, 2.91, 4.506], [4.35, 0.836, 13.088]]}}, "notes_on_the_results": {"why_null": "Values of tauc_gap_ev that aren't known to be sound are left out. Values of youngs_modulus_gpa, bulk_modulus_gpa and shear_modulus_gpa that aren't known to be sound are left out."}, "run_times": ["melt and quench on a learned NEP in LAMMPS, and an anneal on PET-MAD-S 1.6, 6 runs (100 atoms): 1,171 to 1,308 s each on 4 vCPUs (AMD EPYC).", "r²SCAN+rVV10 relaxation in our DFT code, 6 runs (100 atoms): 80 to 435 s each on 8 vCPUs (AMD EPYC, Intel Xeon).", "r²SCAN optical spectrum and HSE06 levels in our DFT code, 6 runs (100 atoms): 122 to 192 s each on 16 vCPUs (AMD EPYC, Intel Xeon)."]}